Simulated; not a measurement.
{"formula": "ZrTi2C3", "space_group": "P-3m1", "property": "electric field gradients and quadrupole couplings", "method": {"name": "r²SCAN", "program": "dft", "known_error": "In our tests on 74 crystals, 83 quadrupole couplings of various elements lay typically 10% from the measured ones, and within 25% four times in five, though small ones can be far off."}, "notes": ["The gradients are for atoms at rest. Vzz is the tensor's principal value of largest size. A coupling is the size of eQVzz/h, for the isotope's tabulated quadrupole moment Q (Stone, IAEA, INDC(NDS)-0833, 2021). A site's number counts its element's sites in the structure's order."], "caution": "Some of these results are doubtful; see the notes after them.", "structure": {"cell": {"a": 3.162, "c": 7.71}, "sites": [["Zr", "1a", 0, 0, 0], ["Ti", "2d", "1/3", "2/3", 0.3407], ["C", "1b", 0, 0, 0.5], ["C", "2d", "1/3", "2/3", 0.8186]], "relaxed_in": "r²SCAN", "starting_structure": "a calculated one from the Open Quantum Materials Database"}, "values": {"sites": {"Zr": {"Vzz_1e21_V_per_m2": 0.46, "asymmetry": 0.0, "isotope": "91Zr", "quadrupole_coupling_size_MHz": 1.94, "highest_NQR_line_MHz": 0.583}, "Ti": {"Vzz_1e21_V_per_m2": -0.14, "asymmetry": 0.0, "Vzz_axis": "along c", "isotope": "49Ti", "quadrupole_coupling_size_MHz": 0.809, "highest_NQR_line_MHz": 0.173}, "C1": {"Vzz_1e21_V_per_m2": 0.16, "asymmetry": 0.0}, "C2": {"Vzz_1e21_V_per_m2": 0.05, "asymmetry": 0.0}}}, "ground_state": {"method": "r²SCAN", "program": "dft", "energy_above_hull_meV_per_atom": 61, "magnetic_order": "none"}, "notes_on_the_results": {"notes": ["At Zr, C1 and C2, a coarser mesh of k-points may change the gradient by up to a quarter, or by 0.04 × 10²¹ V/m² where it is small."]}, "run_times": {"this_property": ["r²SCAN single point with electric field gradients (6 atoms, 6,561 k-points): 11 s on 16 vCPUs (AMD EPYC).", "r²SCAN single point with electric field gradients (6 atoms, 3,087 k-points): 13 s on 4 vCPUs (AMD EPYC).", "Together these used 3.8 vCPU-minutes."]}}